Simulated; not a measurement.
{"material": "amorphous Zr₆₇N₃₃", "nominal_atomic_percent": {"N": 33.0, "Zr": 67.0}, "how_its_cells_were_made": "The learned potential PET-MAD-S 1.6 cooled 6 melts of about 99 atoms (starting temperature 3500 to 3800 K) at 230 to 760 K/ps, with its pressure corrected to DFT's, to 45% of their starting temperature, and then to 300 K in a few ps. VASP, in r²SCAN at one k-point, without spin, then relaxed each glass's atoms and volume at 0 K. Springs keep nitrogen atoms from pairing while a cell is hot, so a real melt might lose that nitrogen as gas. So fast a quench leaves more disorder than a real glass has, and the composition may really crystallise or unmix.", "cell": "Number 2 of 3. One cell's values scatter about the glass's.", "atoms_in_the_cell": {"N": 34, "Zr": 69}, "structure": {"method": "A learned potential's quench, relaxed in r²SCAN by VASP.", "cubic_cell_side_angstrom": 12.041, "positions_angstrom": {"N": [[0.72, 0.75, 3.82], [2.73, 4.72, 1.35], [1.36, 7.14, 3.58], [6.93, 5.64, 9.17], [0.14, 9.63, 3.1], [4.82, 11.5, 4.25], [7.51, 1.57, 1.76], [5.05, 2.46, 1.1], [2.26, 6.65, 9.48], [9.73, 4.42, 10.64], [8.99, 6.77, 7.14], [3.42, 7.94, 1.14], [8.42, 7.66, 3.36], [8.5, 10.53, 4.58], [6.61, 8.17, 5.75], [2.08, 4.02, 10.7], [11.79, 11.15, 9.25], [7.99, 1.45, 6.01], [10.45, 10.78, 11.5], [10.84, 11.88, 6.38], [5.17, 4.76, 3.51], [4.54, 10.92, 1.02], [10.67, 7.78, 10.31], [7.94, 0.63, 10.55], [2.3, 9.46, 9.87], [7.22, 8.61, 0.5], [10.48, 5.75, 2.07], [1.63, 10.23, 6.88], [2.12, 3.95, 6.24], [5.45, 3.04, 6.48], [9.82, 4.17, 6.16], [9.69, 11.62, 2.45], [11.84, 3.37, 2.48], [3.35, 6.36, 7.02]], "Zr": [[10.98, 10.24, 1.4], [3.58, 6.35, 2.77], [8.44, 6.5, 1.59], [2.35, 2.06, 9.87], [0.93, 0.11, 5.89], [6.61, 9.68, 7.74], [8.74, 0.22, 0.61], [7.69, 1.5, 8.33], [6.9, 3.59, 2.19], [4.34, 4.67, 5.61], [3.11, 0.71, 4.06], [1.45, 9.11, 4.76], [8.16, 9.64, 2.45], [9.5, 2.27, 10.35], [5.81, 1.06, 5.64], [6.95, 7.68, 10.16], [7.61, 4.79, 11.06], [9.15, 4.69, 8.29], [4.15, 3.94, 11.7], [4.51, 6.42, 9.1], [5.46, 7.42, 0.56], [2.14, 8.19, 7.87], [3.12, 2.1, 6.83], [10.68, 10.81, 4.32], [6.26, 10.57, 11.7], [10.12, 1.92, 5.81], [6.47, 6.56, 3.92], [0.73, 5.39, 2.39], [9.38, 8.23, 8.62], [8.74, 8.39, 5.4], [4.46, 7.84, 5.93], [8.71, 11.39, 6.58], [1.4, 8.34, 1.77], [6.5, 1.92, 11.52], [11.13, 1.37, 2.67], [4.08, 9.82, 2.82], [1.26, 3.02, 0.72], [6.94, 6.49, 7.13], [1.93, 11.25, 8.86], [9.19, 8.88, 11.66], [3.71, 0.8, 0.21], [10.2, 3.84, 0.85], [8.27, 0.78, 3.73], [10.26, 4.35, 3.93], [1.69, 6.04, 5.44], [5.69, 0.44, 2.31], [5.82, 3.66, 8.51], [1.16, 3.01, 4.36], [11.9, 4.04, 10.23], [11.52, 9.94, 7.3], [3.84, 3.28, 2.65], [3.72, 10.75, 6.28], [2.45, 4.78, 8.4], [12.03, 3.81, 7.06], [9.37, 11.24, 9.71], [11.16, 6.64, 0.06], [2.15, 6.11, 11.55], [0.1, 9.4, 10.53], [4.48, 9.34, 9.35], [0.05, 6.65, 9.1], [6.39, 10.13, 4.74], [3.12, 9.75, 11.86], [11.97, 0.42, 11.3], [11.45, 1.06, 8.37], [1.39, 11.4, 2.26], [10.85, 6.4, 6.27], [4.99, 0.34, 9.12], [7.57, 3.63, 5.69], [10.83, 7.67, 3.25]]}}, "density": {"method": "The volume that VASP's r²SCAN gave after the learned potential's quench.", "known_error": "Against 31 measured amorphous metals it was 3% high on average, and its root-mean-square error in a change was 9%.", "g_per_cm3": 6.44}, "resistivity": {"method": "Calculated by the Kubo–Greenwood formula, in r²SCAN without spin, by our plane-wave PAW DFT code, at 500 eV on a shifted 3×3×3 mesh. The formula's delta function is broadened to a half-width of 0.1 eV at 1/e of its height. The conductivity is averaged over the axes. The structure is VASP's relaxed one, with no thermal motion, so the temperature enters only by the Fermi function. Spin–orbit coupling, localisation beyond the cell, and a real sample's impurities, voids and surfaces are left out.", "known_error": "It narrowly missed our bar on 93 measured amorphous metals with under 40% of Mn, Fe and Co. It was about 10% low on average, and the root-mean-square error of the logarithm was 26% (32% among films), against 53% for one constant. By a split made afterwards, the 71 that are based on transition metals give 21% against 28%, with 83% of clearly different pairs in the right order, where our bar is 85%. All ten that measure over 300 µΩ cm came out at 0.4 to 0.7 of that. Only one of the 93 held nitrogen, and none was a boride or phosphide of an early transition metal.", "cautions": ["Some of these results are doubtful; see the notes after them."], "at_300_k_microohm_cm": 225.0, "at_other_broadenings_microohm_cm": {"0.05 eV": 232.0, "0.2 eV": 221.0, "0.4 eV": 218.0}, "notes_on_the_results": {"cautions": ["In this cell, Bragg reflections are stronger than in most of our glasses, and such partial order can lower the resistivity.", "The ten checked alloys that were calculated at over 200 µΩ cm came out at 0.5 to 1.4 of their measured values, and mostly too low."]}}, "density_of_states": {"method": "Our sums over the same levels, in r²SCAN without spin, by our plane-wave PAW DFT code, each broadened by exp(−x²/s²) with s = 0.15 eV, and counting both spins.", "known_error": "It wasn't checked against measurements. A measured Sommerfeld coefficient is larger than the bare one, by the electrons' coupling to vibrations and spins.", "at_the_fermi_level_per_ev_and_atom": 0.59}, "run_times": ["r²SCAN ground state and Kubo–Greenwood sums in our DFT code (103 atoms): 191 s on 16 vCPUs (AMD EPYC)."]}